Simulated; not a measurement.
{"step": "CH3OH* → CH3O* + H*", "face": "Ni₂Al₃(10-11)", "about": "Part of a network of reactions for the thermal atomic layer deposition of Ni2Al3 on itself. The slab was cut from the crystal at rev-vdW-DF2's lattice (a = 4.023, c = 4.895 Å), and is 8.5 Å thick, with its lowest 56% of atoms held and Al outermost. In rev-vdW-DF2 it had the lowest surface energy of 27 endings of 9 low-index faces that aren't polar, each in its smallest cell, at chemical potentials midway between those of the film's equilibria with its two neighbouring solids. In rev-vdW-DF2's tests of this slab with Cl, CO and an adatom, a finer k-mesh than the energies' moved an energy of adsorption by up to 0.01 eV (0.9%), a wider cell (where the site was the same) by 0.01 eV (0.9%), and more held layers by 0.04 eV (2.9%), where the percentages are of those energies' mean size.", "method": "Plane-wave PAW DFT in our DFT code. rev-vdW-DF2 made the structures and vibrations, from starts that learned potentials proposed, and r²SCAN+rVV10, optB88-vdW and RPBE are single points on those structures. optB88-vdW is close kin to rev-vdW-DF2, so their agreement shows little, and RPBE has no dispersion, so it binds large fragments too weakly. A star marks what is adsorbed. Each fragment is alone in its cell on a clean face, where a film that grows is crowded and rough. Energies are electronic, with no zero-point energy unless they say so. The slab is Al60Ni30, with its lowest 50 atoms held, in a cell of 1.21 nm² by 25 Å, with a dipole correction. Its k-mesh is 2×2 shifted for structures and 3×3 for energies, which are extrapolated from a Gaussian smearing of 0.2 eV. Each energy had a search for lower electronic states. rev-vdW-DF2's also tested for a magnet, and the other methods have spin only where it found one. Wavenumbers are with the slab held still, so by the reduced mass the stretch of a bond to one of its atoms is too low, by up to about half where that atom is much the lighter. Reactants and products are each at their lowest found, and apart, from runs that aren't among those timed here. Free molecules and solids were relaxed in rev-vdW-DF2 too, in cells and meshes of their own, and each method has one cutoff for them and the slab. Atoms count as bonded within 1.22 times the sum of their covalent radii plus 0.1 Å, and hollows of different stacking aren't told apart.", "search": "The learned potential PET-MAD began 18 scans and 40 guesses with the bonds half made, and refined the lowest, which it also tried at 24 other places. Another learned potential climbed from 32 copies of the lowest tops. DFT tried 4 of the lowest paths, and a lower one may exist. Moves between sites and conformers are taken to be faster than the step. One calculator jumped between all these structures, which is the likely cause of any warning on its trajectory's energy.", "known_errors": ["Against 15 barriers of small molecules on Ru, Rh, Ir and NiAl, derived from measurements (three are those of functionals that match molecular beams, one of them RPBE), the mean absolute error was 0.41 eV (46% of the mean size) in rev-vdW-DF2, 0.50 (55%) in r²SCAN+rVV10, 0.35 (39%) in optB88-vdW and 0.16 (18%) in RPBE. On average rev-vdW-DF2 put the 7 from the gas 0.56 eV (77%) too low, the 5 splittings on the surface 0.29 eV (31%) too low and the 3 recombinations 0.28 eV (22%) too high. In rev-vdW-DF2, 29 differences between them of over 0.2 eV (0.87 on average) were 58% off, and 86% had the right sign. So rev-vdW-DF2 missed our pass mark (0.2 eV and 25%, with differences under 50% off and 85% right in sign). RPBE met it. Trends between faces are barely tested. No measured case had a halogen, a precursor or a large ligand, or was on Mo or a silicide.", "A random 162 steps were searched again on PET-MAD alone, about three times as hard and from another seed. In rev-vdW-DF2 its top was over 0.1 eV lower (about 14% of a typical barrier) in 24, and that much higher in 11. Only 10 of the lower ones were converged saddles that lead to the products, and those were at most 0.5 eV lower.", "As a test of the program alone, VASP made r²SCAN+rVV10 single points on the same structures for 1099 steps of smaller fragments without spin. Its barriers differed from our DFT code's by a mean 0.004 eV (0.6% of their mean size), and by at most 0.03."], "outcome": "The top is a saddle that was converged on DFT's forces, with a negative curvature along its mode. DFT relaxations from its two sides gave the structures before and after it. Those could stop at 0.05 eV/Å, so either may be a shelf and no true minimum.", "top_above_the_reactants_eV": {"rev-vdW-DF2": 0.27, "r²SCAN+rVV10": 0.35, "optB88-vdW": 0.23, "RPBE": 0.32, "range": "0.12 eV, 41% of their mean size (0.12 eV without RPBE)"}, "top_above_the_free_molecule_eV": {"rev-vdW-DF2": -0.67, "r²SCAN+rVV10": -0.67, "optB88-vdW": -0.72, "RPBE": -0.14, "range": "0.58 eV, 105% of their mean size (0.05 eV without RPBE)", "signs": "agree"}, "reaction_energy_eV": {"rev-vdW-DF2": -1.48, "r²SCAN+rVV10": -1.53, "optB88-vdW": -1.6, "RPBE": -1.4, "range": "0.20 eV, 13% of their mean size (0.12 eV without RPBE)", "signs": "agree"}, "rates": {"about": "By transition-state theory, at kT/h over the highest in free energy of the top and the two sides, with no tunnelling, diffusion or count of equivalent paths. Where two fragments meet, a constant is per site, and is to be multiplied by both coverages. The adsorbate's atoms vibrate harmonically on a rigid slab, with imaginary modes and those under 50 cm⁻¹ raised to that, which understates the entropy of what is loosely bound.", "°C": [200, 300, 400], "forward": {"rev-vdW-DF2_zero_point_change_to_the_top_eV": -0.18, "rev-vdW-DF2_prefactor_over_the_top_at_300_°C_per_s": "3.6e+12", "log10_rate_constant_per_s": {"rev-vdW-DF2": [11.6, 11.8, 12.0], "r²SCAN+rVV10": [10.7, 11.0, 11.3], "optB88-vdW": [12.0, 12.1, 12.2], "RPBE": [11.0, 11.3, 11.5], "range": [1.3, 1.1, 0.9], "range_without_RPBE": [1.3, 1.1, 0.9]}}, "backward": {"rev-vdW-DF2_zero_point_change_to_the_top_eV": -0.05, "rev-vdW-DF2_prefactor_over_the_top_at_300_°C_per_s": "1.6e+13", "log10_rate_constant_per_s": {"rev-vdW-DF2": [-4.9, -1.7, 0.5], "r²SCAN+rVV10": [-6.4, -2.9, -0.5], "optB88-vdW": [-5.8, -2.5, -0.1], "RPBE": [-4.7, -1.6, 0.7], "range": [1.7, 1.3, 1.2], "range_without_RPBE": [1.5, 1.2, 1.0]}}, "from_the_gas": {"about": "Of an ideal gas that is trapped at every collision, and then either leaves or takes this step, on 15 sites a nm².", "collisions_per_site_and_s_at_10_Pa": [14000.0, 13000.0, 12000.0], "log10_chance_per_collision": {"rev-vdW-DF2": [0.0, 0.0, 0.0], "r²SCAN+rVV10": [0.0, 0.0, 0.0], "optB88-vdW": [0.0, 0.0, 0.0], "RPBE": [-0.9, -1.2, -1.4], "range": [0.9, 1.2, 1.4], "range_without_RPBE": [0.0, 0.0, 0.0]}}}, "in_rev-vdW-DF2": {"apart": {"CH3OH*": "O to 1 Al", "CH3O*": "O to 2 Al", "H*": "H to 1 Al"}, "along_the_path": {"before": {"eV_against_the_top_on_the_structures_mesh": -0.3, "parting_O5–H6_Å": 0.99, "bonded": "O to 1 Al"}, "top": {"eV_against_the_top_on_the_structures_mesh": 0.0, "parting_O5–H6_Å": 1.28, "bonded": "O to 1 Al; H to 1 Al"}, "after": {"eV_against_the_top_on_the_structures_mesh": -1.25, "parting_O5–H6_Å": 3.04, "bonded": "O to 1 Al; H to 1 Al"}}, "at_the_top": {"bonds_to_the_slab_Å": {"O5–Al(s)": [1.87], "H6–Al(s)": [1.92]}, "own_bonds_Å": {"C1–H2": 1.1, "C1–H3": 1.1, "C1–H4": 1.1, "C1–O5": 1.44}, "bader_charge_e": -0.78, "bader_charges_e": {"C1": 0.46, "H2": 0.01, "H3": 0.02, "H4": 0.02, "O5": -1.22, "H6": -0.07}, "work_function_eV": {"clean": 3.87, "with_it": 3.73}, "largest_move_of_a_slab_atom_Å": 0.3, "wavenumbers_cm-1": "1325i 61 89 110 187 252 397 759 993 1086 1137 1184 1410 1429 1442 2903 2984 3019", "structure_Å": "C1 0.00 0.00 3.04; H2 0.88 -0.66 2.97; H3 0.02 0.54 3.99; H4 -0.91 -0.61 2.97; O5 0.01 0.95 1.96; H6 1.23 1.26 1.70; Al(s) -0.41 0.55 0.18; Al(s) 2.47 1.36 0.24"}}, "notes": ["No barrier was sought between the gas and its adsorbed state."], "run_times": ["a search for a fragment's poses with the learned potential PET-MAD (96 atoms): 294 s on 16 vCPUs (Intel Xeon).", "a search for a step's saddles with the learned potential PET-MAD (96 atoms): 3,187 s on 16 vCPUs (Intel Xeon).", "rev-vdW-DF2 search for a saddle and its ends in our DFT code, with the learned potential PET-MAD choosing the steps, 2 runs (96 atoms): 735 to 838 s each on 16 vCPUs (AMD EPYC, Intel Xeon).", "rev-vdW-DF2 relaxation of a slab in our DFT code (90 atoms): 31 s on 16 vCPUs (AMD EPYC).", "rev-vdW-DF2 single point on a slab in our DFT code, with a search for lower electronic states, 3 runs (90 to 96 atoms): 43 to 650 s each on 16 vCPUs (AMD EPYC, Intel Xeon).", "r²SCAN+rVV10 single point on a slab in our DFT code, with a search for lower electronic states, 2 runs (90 to 96 atoms): 135 to 300 s each on 16 vCPUs (AMD EPYC, Intel Xeon).", "optB88-vdW single point on a slab in our DFT code, with a search for lower electronic states, 2 runs (90 to 96 atoms): 32 to 95 s each on 16 vCPUs (AMD EPYC, Intel Xeon).", "RPBE single point on a slab in our DFT code, with a search for lower electronic states, 2 runs (90 to 96 atoms): 29 to 42 s each on 16 vCPUs (AMD EPYC).", "searches for saddles and their ends with a learned potential, and not DFT (96 atoms): 18 s on one shared H100.", "rev-vdW-DF2 force constants of an adsorbate by finite differences in our DFT code (96 atoms): 681 s on 16 vCPUs (Intel Xeon)."]}